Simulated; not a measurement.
{"title": "Ge₂H₆(g) + H* → GeH₃* + GeH₄(g), at a surface Ge atom next to Si on H-covered Si(001)-2×1", "sort": "exchange with a surface group", "process": "epitaxy on Si from the vapour, or its doping, pretreatment or contamination", "equation": "Ge₂H₆(g) + H* → GeH₃* + GeH₄(g)", "surface": "H-covered Si(001)-2×1: rows of dimers, eight to a cell. Each dangling bond bears H. The site is the two atoms of one dimer (Ge and Si), which each bear H. The step takes place at the first of those two atoms. In the equation, * marks a group on the surface.", "molecules": ["digermane"], "series": [{"series": "exchange with a surface group, as the reaction changes (crystal: Si; face: (001)-2×1; cover of the other sites: H; at a surface Ge atom next to Si)", "what_changes": "the reaction", "here": "Ge₂H₆(g) + H* → GeH₃* + GeH₄(g)"}, {"series": "exchange with a surface group, as the site's atoms change (reaction: Ge₂H₆(g) + H* → GeH₃* + GeH₄(g); crystal: Si; face: (001)-2×1; cover of the other sites: H)", "what_changes": "the site's atoms", "here": "at a surface Ge atom next to Si"}], "method": {"slab": "The slab has 7 atomic layers, and was built at the bulk's r²SCAN+rVV10 lattice constants. Its lowest two layers are held, as is the underside's ending of H. The top's reconstruction and cover were chosen, and weren't tested against others. For this record DFT relaxed all but the 64 held atoms of the slab's 160 (GeSi₁₁₁H₄₈), in a periodic cell of 15.37 by 15.37 Å at 90° (2.36 nm²) that is 27.5 Å high.", "dft": "Plane-wave PAW DFT in our DFT code, with a cutoff of 510 eV (around which the plane waves fade out), the single k-point (0.25, 0.25), Gaussian smearing of 0.02 eV and a dipole correction. Each gas is one molecule in a box, at the same cutoff. Structures were converged on r²SCAN+rVV10's own forces, to 0.03 eV/Å unless a doubt says otherwise, by our optimiser, in which a learned potential only chooses the next point. Each energy is then a single point with a search for lower electronic states, magnetic ones included. The values in HSE06-D3(BJ), rev-vdW-DF2, RPBE and ωB97M-V are such single points on r²SCAN+rVV10's structures, and not those methods' own minima or saddles. RPBE has no dispersion term, so can put a state that dispersion binds, as it does a large adsorbed molecule, far too high.", "search": "Paths were searched with the potential PET-MAD (PET-MAD-S 1.6, learned from r²SCAN without spin), with D3(BJ) added. From 2 choices of reacting atoms it relaxed 144 poses with the bonds half made, tried to climb from 17 of them to saddles, and drove the bonds from 10 other starts, and found 5 paths, repeats included. The choices were of these sorts: the two bonds swap partners; the molecule's Ge atom gives one of its own H atoms to the leaving group, and takes the surface's. 3 of the lowest paths were then tried in DFT. The record gives one that runs downhill from the gas if there is one, and otherwise the lowest, preferring those without side reactions. Each saddle has a negative curvature in DFT, and was followed down on both sides. A lower path, or another reaction altogether, may exist. Any barrier between the gas and the path's start wasn't searched for in DFT.", "clusters": "A value “on a cluster” is the slab's in ωB97M-V, plus the named method's less ωB97M-V's on H16Ge3Si3, which is cut from each structure around the reacting atoms, with H on its 8 cut bonds. A gas is its own cluster. Those runs are our DFT code's, all-electron and scalar-relativistic, with the functionals in x2c-TZVPPall with added diffuse functions, and with no counterpoise correction. CCSD(T) is on restricted Hartree–Fock orbitals, with a frozen core and frozen natural orbitals, in x2c-TZVPPall, and MP2 adds the step to x2c-QZVPPall with diffuse functions, without extrapolating. Whatever the cluster leaves out, such as most of a molecule's binding by dispersion, stays the hybrid's. As a test of the cut, the change from r²SCAN+rVV10 to ωB97M-V in the barrier differs by 0.06 eV between cluster and slab, or 4% of that value.", "zero_point_terms": "They are harmonic, from the vibrations of 14 atoms at and around the reacting bonds, with all the others held. Each is for r²SCAN+rVV10's own states, and needn't suit a method whose value is between others.", "warnings": "The optimiser's points go through the program's interface for dynamics, which can warn of a trajectory's energy whenever the search jumps to an unrelated structure. A real change of electronic state at a given structure shows against its single point, and is then listed as a doubt."}, "known_errors": ["This sort of step hasn't been checked against measurements. Where 17 of our saddles' energies from the gas were set against experiments, mostly for small molecules on silicon and metals, r²SCAN+rVV10 was off by 0.38 eV on average (70% of their mean size), and too low in 16. On the same structures the error was 0.30 eV (55%) in rev-vdW-DF2, 0.28 eV (51%) in RPBE.", "In 94 random steps of this kind, a second search with two to four times the tries found a path more than 0.1 eV lower, or one with no barrier, in 6, where barriers averaged 1.0 eV. Six slower ones hadn't ended, and neither search can find a mechanism that wasn't among its routes.", "On our structures, mostly of non-metals, VASP's single points repeated 133 of r²SCAN+rVV10's barriers to 0.008 eV on average (1% of their mean size), and 159 reaction energies to 0.012 eV (1%). A finer k-mesh moved such values by under 0.01 eV on average (under 1%), and by 0.17 eV at most.", "Energies are electronic ones, extrapolated to no smearing, with no zero-point, thermal or entropy terms and no spin–orbit coupling. They hold for this slab and coverage, and the slab's size wasn't varied for this case."], "reacting_bonds": {"site_and_mechanism": "the molecule's Ge atom gives one of its own H atoms to the leaving group, and takes the surface's", "bonds_to_form": ["Ge161–Ge11", "Ge161–H159", "H166–Ge162"], "bonds_to_break": ["Ge161–Ge162", "Ge161–H166", "Ge11–H159"]}, "outcome": "Two saddles were found on the path.", "values": [{"quantity": "barrier", "definition": "The energy of saddle 1 less that of the path's start. It's the path's largest rise from a minimum to a later saddle.", "eV": {"r²SCAN+rVV10": 1.61, "CCSD(T) on a cluster": 1.83, "HSE06-D3(BJ)": 1.69, "rev-vdW-DF2": 1.43, "RPBE": 1.2, "ωB97M-V": 1.82}, "agreement": "The slab's 4 methods with dispersion span 0.39 eV, or 24% of r²SCAN+rVV10's value.", "zero_point_term_to_add_eV": {"r²SCAN+rVV10": -0.1}}, {"quantity": "saddle's energy from the gas", "definition": "The energy of saddle 1 less that of the reactants apart. It's negative where the saddle lies below the gas's level.", "eV": {"r²SCAN+rVV10": 1.27, "CCSD(T) on a cluster": 1.34, "HSE06-D3(BJ)": 1.16, "rev-vdW-DF2": 1.09, "RPBE": 1.58, "ωB97M-V": 1.33}, "agreement": "The slab's 4 methods with dispersion agree on the sign, and span 0.24 eV, or 19% of r²SCAN+rVV10's value. RPBE, without dispersion, has the same sign as r²SCAN+rVV10.", "zero_point_term_to_add_eV": {"r²SCAN+rVV10": -0.07}}, {"quantity": "reverse barrier", "definition": "The energy of saddle 1 less that of the path's end. It's the largest such rise on the way back from the path's end.", "eV": {"r²SCAN+rVV10": 1.74, "CCSD(T) on a cluster": 1.95, "HSE06-D3(BJ)": 1.85, "rev-vdW-DF2": 1.59, "RPBE": 1.49, "ωB97M-V": 1.91}, "agreement": "The slab's 4 methods with dispersion span 0.32 eV, or 18% of r²SCAN+rVV10's value.", "zero_point_term_to_add_eV": {"r²SCAN+rVV10": -0.09}}, {"quantity": "largest rise", "definition": "Each method's own largest rise from one state to a later one, between the reactants and the products, among the states that it calculated. In r²SCAN+rVV10 it's from the path's start to saddle 1.", "eV": {"r²SCAN+rVV10": 1.61, "CCSD(T) on a cluster": 1.83, "HSE06-D3(BJ)": 1.69, "rev-vdW-DF2": 1.43, "RPBE": 1.58, "ωB97M-V": 1.82}, "agreement": "The slab's 4 methods with dispersion span 0.39 eV, or 24% of r²SCAN+rVV10's value.", "zero_point_term_to_add_eV": {"r²SCAN+rVV10": -0.1}}, {"quantity": "adsorption energy", "definition": "The energy of the path's start less that of the reactants apart. It's negative where the gas binds, before it reacts. Only places near the reacting sites were searched.", "eV": {"r²SCAN+rVV10": -0.35, "CCSD(T) on a cluster": -0.48, "HSE06-D3(BJ)": -0.54, "rev-vdW-DF2": -0.34, "RPBE": 0.38, "ωB97M-V": -0.49}, "agreement": "The slab's 4 methods with dispersion agree on the sign, and span 0.20 eV, or 57% of r²SCAN+rVV10's value. RPBE, without dispersion, has the opposite sign to r²SCAN+rVV10.", "zero_point_term_to_add_eV": {"r²SCAN+rVV10": 0.03}}, {"quantity": "reaction energy", "definition": "The energy of the products apart less that of the reactants apart. It's negative where the step releases energy. The surface after was relaxed from this path's end, and may not be in its lowest form.", "eV": {"r²SCAN+rVV10": -0.27, "CCSD(T) on a cluster": -0.32, "HSE06-D3(BJ)": -0.38, "rev-vdW-DF2": -0.3, "RPBE": -0.1, "ωB97M-V": -0.3}, "agreement": "The slab's 4 methods with dispersion agree on the sign, and span 0.11 eV, or 41% of r²SCAN+rVV10's value. RPBE, without dispersion, has the same sign as r²SCAN+rVV10.", "zero_point_term_to_add_eV": {"r²SCAN+rVV10": -0.01}}, {"quantity": "reaction energy before anything leaves", "definition": "The energy of the path's end less that of the reactants apart.", "eV": {"r²SCAN+rVV10": -0.47, "CCSD(T) on a cluster": -0.61, "HSE06-D3(BJ)": -0.7, "rev-vdW-DF2": -0.51, "RPBE": 0.09, "ωB97M-V": -0.58}, "agreement": "The slab's 4 methods with dispersion agree on the sign, and span 0.23 eV, or 49% of r²SCAN+rVV10's value. RPBE, without dispersion, has the opposite sign to r²SCAN+rVV10.", "zero_point_term_to_add_eV": {"r²SCAN+rVV10": 0.02}}, {"quantity": "desorption energy of what leaves", "definition": "The energy of the products apart less that of the path's end. It includes the surface's relaxation afterwards, and no barrier to it was searched for.", "eV": {"r²SCAN+rVV10": 0.2, "CCSD(T) on a cluster": 0.28, "HSE06-D3(BJ)": 0.32, "rev-vdW-DF2": 0.21, "RPBE": -0.19, "ωB97M-V": 0.28}, "agreement": "The slab's 4 methods with dispersion agree on the sign, and span 0.12 eV, or 60% of r²SCAN+rVV10's value. RPBE, without dispersion, has the opposite sign to r²SCAN+rVV10.", "zero_point_term_to_add_eV": {"r²SCAN+rVV10": -0.03}}], "rate_constants": {"about": "log₁₀ of rates in s⁻¹ over one saddle at one site, by harmonic transition-state theory. Each takes its method's energies, and r²SCAN+rVV10's quantum vibrations of the atoms that the zero-point terms cover, with those under 50 cm⁻¹ raised to that. The spread is that of the methods with dispersion. It isn't the whole error, since tunnelling, other paths, anharmonic motion and the other atoms' entropy are left out. None is given where a barrier is too low for the theory, or from a molecule that the method binds by under 3kT. They haven't been checked against measurements, and aren't rates of growth or etching.", "tables": [{"of": "From the gas over saddle 1. It's for a free site and an ideal gas at 1 Torr, and holds while adsorbed molecules mostly desorb again. None is given where they would mostly fill the site.", "rates": [{"celsius": 400, "log10_per_second": {"r²SCAN+rVV10": -6.6, "CCSD(T) on a cluster": -7.1, "HSE06-D3(BJ)": -5.7, "rev-vdW-DF2": -5.2, "RPBE": -8.9, "ωB97M-V": -7.1}, "spread_in_decades": 1.9}, {"celsius": 600, "log10_per_second": {"r²SCAN+rVV10": -4.3, "CCSD(T) on a cluster": -4.7, "HSE06-D3(BJ)": -3.6, "rev-vdW-DF2": -3.2, "RPBE": -6.1, "ωB97M-V": -4.6}, "spread_in_decades": 1.5}, {"celsius": 800, "log10_per_second": {"r²SCAN+rVV10": -2.8, "CCSD(T) on a cluster": -3.1, "HSE06-D3(BJ)": -2.2, "rev-vdW-DF2": -1.9, "RPBE": -4.2, "ωB97M-V": -3.1}, "spread_in_decades": 1.2}, {"celsius": 1000, "log10_per_second": {"r²SCAN+rVV10": -1.7, "CCSD(T) on a cluster": -2.0, "HSE06-D3(BJ)": -1.3, "rev-vdW-DF2": -1.0, "RPBE": -2.9, "ωB97M-V": -2.0}, "spread_in_decades": 1.0}]}, {"of": "From the path's start over saddle 1. The molecule can desorb instead, so this doesn't rank gases by how readily they react.", "rates": [{"celsius": 400, "log10_per_second": {"r²SCAN+rVV10": 2.1, "CCSD(T) on a cluster": 0.5, "HSE06-D3(BJ)": 1.5, "rev-vdW-DF2": 3.5, "RPBE": null, "ωB97M-V": 0.5}, "spread_in_decades": 3.0}, {"celsius": 600, "log10_per_second": {"r²SCAN+rVV10": 4.8, "CCSD(T) on a cluster": 3.6, "HSE06-D3(BJ)": 4.4, "rev-vdW-DF2": 5.9, "RPBE": null, "ωB97M-V": 3.6}, "spread_in_decades": 2.3}, {"celsius": 800, "log10_per_second": {"r²SCAN+rVV10": 6.5, "CCSD(T) on a cluster": 5.5, "HSE06-D3(BJ)": 6.1, "rev-vdW-DF2": 7.4, "RPBE": null, "ωB97M-V": 5.5}, "spread_in_decades": 1.9}, {"celsius": 1000, "log10_per_second": {"r²SCAN+rVV10": null, "CCSD(T) on a cluster": 6.8, "HSE06-D3(BJ)": 7.4, "rev-vdW-DF2": null, "RPBE": null, "ωB97M-V": 6.9}}]}, {"of": "Backwards from the path's end over saddle 1. The molecule can desorb instead, so this doesn't rank gases by how readily they react.", "rates": [{"celsius": 400, "log10_per_second": {"r²SCAN+rVV10": null, "CCSD(T) on a cluster": -1.6, "HSE06-D3(BJ)": -0.9, "rev-vdW-DF2": 1.0, "RPBE": null, "ωB97M-V": -1.4}}, {"celsius": 600, "log10_per_second": {"r²SCAN+rVV10": null, "CCSD(T) on a cluster": 1.6, "HSE06-D3(BJ)": 2.2, "rev-vdW-DF2": null, "RPBE": null, "ωB97M-V": 1.8}}, {"celsius": 800, "log10_per_second": {"r²SCAN+rVV10": null, "CCSD(T) on a cluster": null, "HSE06-D3(BJ)": 4.1, "rev-vdW-DF2": null, "RPBE": null, "ωB97M-V": null}}]}]}, "notes": ["Where two minima follow each other on the path, the saddle between them wasn't located. They can differ in conformation or in bonding."], "states": {"about": "All of these are r²SCAN+rVV10's, unless a key names another method. An atom's number is its place in the cell, and a bonded neighbour is any atom within about 1.3 times the sum of the covalent radii, which at a saddle can be a mere contact. Energies count from the surface before the step, with any arriving gas far away. An imaginary wavenumber is from DFT's curvature along a direction that the optimiser's model gave, so its size is a lower limit. Stiff vibrations are the harmonic ones above 1300 cm⁻¹, of the atoms around the reacting bonds alone. Bader's charges are left out where their basins were doubtful, and on a slab with covalent bonds between like atoms, where their signs can mislead. Löwdin's are on another scale, and are too positive by the electrons that their orbitals miss, as their mean shows. A slab's gap and edges are those of the whole thin slab at its k-points, surface states and underside included, so they aren't the material's own. Those points omit Γ, so they can overstate even the slab's gap, and serve only to compare states. Where a molecule has no bound empty level, its LUMO is a state of its box. The dipole is the whole cell's, and is positive where its positive end is on top.", "in_order": [{"state": "the surface before the step", "is": "a minimum", "lengths_Å": {"Ge11–H159": 1.54}, "stiff_vibrations_per_cm": [2064, 2160], "bonded_neighbours_Å": {"Ge11": "H159 1.54, Si23 2.39, Si27 2.39, Si12 2.45", "H159": "Ge11 1.54"}, "loewdin_charges_e": {"Ge11": 0.03, "H159": -0.01, "mean of all atoms": 0.04}, "gap_eV": {"r²SCAN+rVV10": 1.98, "HSE06-D3(BJ)": 2.44}, "band_edges_from_the_vacuum_eV": {"r²SCAN+rVV10": {"highest_filled": -5.37, "lowest_empty": -3.39}, "HSE06-D3(BJ)": {"highest_filled": -5.62, "lowest_empty": -3.18}}, "dipole_e_Å": 0.21}, {"state": "the arriving gas", "is": "a molecule of Ge₂H₆", "lengths_Å": {"H166–Ge162": 3.26, "Ge161–Ge162": 2.4, "Ge161–H166": 1.52}, "stiff_vibrations_per_cm": [2136, 2141, 2145, 2146, 2155, 2156], "bonded_neighbours_Å": {"Ge161": "H168 1.52, H167 1.52, H166 1.52, Ge162 2.40", "Ge162": "H164 1.52, H165 1.52, H163 1.52, Ge161 2.40", "H166": "Ge161 1.52"}, "loewdin_charges_e": {"Ge161": 0.28, "Ge162": 0.28, "H166": -0.04, "mean of all atoms": 0.04}, "homo_lumo_gap_eV": {"r²SCAN+rVV10": 6.99, "HSE06-D3(BJ)": 7.16}}, {"state": "the path's start", "is": "a minimum", "energy_eV": -0.35, "lengths_Å": {"Ge161–Ge11": 4.57, "Ge161–H159": 3.56, "H166–Ge162": 3.28, "Ge161–Ge162": 2.41, "Ge161–H166": 1.53, "Ge11–H159": 1.54}, "stiff_vibrations_per_cm": [2066, 2107, 2117, 2128, 2136, 2136, 2144, 2160], "bonded_neighbours_Å": {"Ge11": "H159 1.54, Si23 2.39, Si27 2.39, Si12 2.45", "H159": "Ge11 1.54", "Ge161": "H166 1.53, H167 1.53, H168 1.53, Ge162 2.41", "Ge162": "H165 1.53, H164 1.53, H163 1.53, Ge161 2.41", "H166": "Ge161 1.53"}, "loewdin_charges_e": {"Ge11": 0.03, "H159": -0.02, "Ge161": 0.25, "Ge162": 0.25, "H166": -0.03, "mean of all atoms": 0.04}, "gap_eV": {"r²SCAN+rVV10": 1.98, "HSE06-D3(BJ)": 2.43}, "dipole_e_Å": 0.22}, {"state": "saddle 1", "is": "a saddle", "energy_eV": 1.27, "lengths_Å": {"Ge161–Ge11": 4.3, "Ge161–H159": 3.03, "H166–Ge162": 2.16, "Ge161–Ge162": 2.66, "Ge161–H166": 1.57, "Ge11–H159": 1.54}, "angles_deg": {"Ge162–Ge161–Ge11": 131, "H166–Ge161–Ge11": 173, "H159–Ge11–Ge161": 28, "Ge162–Ge161–H159": 143, "H166–Ge161–H159": 163, "Ge11–H159–Ge161": 138, "Ge161–Ge162–H166": 36, "Ge161–H166–Ge162": 90}, "imaginary_wavenumber_per_cm": 270, "stiff_vibrations_per_cm": [1960, 2000, 2018, 2049, 2106, 2133, 2144, 2160], "bonded_neighbours_Å": {"Ge11": "H159 1.54, Si27 2.39, Si23 2.39, Si12 2.45", "H159": "Ge11 1.54", "Ge161": "H167 1.56, H168 1.56, H166 1.57, Ge162 2.66", "Ge162": "H164 1.53, H165 1.53, H163 1.53, Ge161 2.66", "H166": "Ge161 1.57"}, "loewdin_charges_e": {"Ge11": 0.03, "H159": -0.02, "Ge161": 0.05, "Ge162": 0.45, "H166": 0.0, "mean of all atoms": 0.04}, "gap_eV": {"r²SCAN+rVV10": 1.98, "HSE06-D3(BJ)": 2.44}, "dipole_e_Å": 0.24}, {"state": "intermediate 1", "is": "a minimum", "energy_eV": 0.98, "lengths_Å": {"Ge161–Ge11": 3.14, "Ge161–H159": 1.83, "H166–Ge162": 1.55, "Ge161–Ge162": 3.44, "Ge161–H166": 2.17, "Ge11–H159": 1.63}}, {"state": "intermediate 2", "is": "a minimum", "energy_eV": 0.93, "lengths_Å": {"Ge161–Ge11": 2.89, "Ge161–H159": 1.68, "H166–Ge162": 1.52, "Ge161–Ge162": 4.97, "Ge161–H166": 3.57, "Ge11–H159": 1.75}}, {"state": "saddle 2", "is": "a saddle", "energy_eV": 0.95, "lengths_Å": {"Ge161–Ge11": 2.74, "Ge161–H159": 1.59, "H166–Ge162": 1.52, "Ge161–Ge162": 5.38, "Ge161–H166": 3.98, "Ge11–H159": 2.04}, "angles_deg": {"Ge162–Ge161–Ge11": 103, "H166–Ge161–Ge11": 109, "H159–Ge11–Ge161": 35, "Ge162–Ge161–H159": 149, "H166–Ge161–H159": 156, "Ge11–H159–Ge161": 97, "Ge161–Ge162–H166": 19, "Ge161–H166–Ge162": 153}, "imaginary_wavenumber_per_cm": 195, "stiff_vibrations_per_cm": [1863, 1966, 1989, 2139, 2156, 2159, 2165, 2167], "bonded_neighbours_Å": {"Ge11": "Si27 2.40, Si23 2.40, Si12 2.45, Ge161 2.74", "H159": "Ge161 1.59", "Ge161": "H167 1.56, H168 1.56, H159 1.59, Ge11 2.74", "Ge162": "H166 1.52, H164 1.52, H165 1.52, H163 1.52", "H166": "Ge162 1.52"}, "loewdin_charges_e": {"Ge11": 0.12, "H159": -0.01, "Ge161": 0.07, "Ge162": 0.36, "H166": -0.04, "mean of all atoms": 0.04}, "gap_eV": {"r²SCAN+rVV10": 1.97, "HSE06-D3(BJ)": 2.42}, "dipole_e_Å": 0.14}, {"state": "the path's end", "is": "a minimum", "energy_eV": -0.47, "lengths_Å": {"Ge161–Ge11": 2.41, "Ge161–H159": 1.53, "H166–Ge162": 1.52, "Ge161–Ge162": 5.65, "Ge161–H166": 4.29, "Ge11–H159": 3.26}, "stiff_vibrations_per_cm": [2120, 2136, 2138, 2140, 2153, 2156, 2165, 2167], "bonded_neighbours_Å": {"Ge11": "Si23 2.40, Si27 2.40, Si12 2.45, Ge161 2.41", "H159": "Ge161 1.53", "Ge161": "H167 1.53, H159 1.53, H168 1.53, Ge11 2.41", "Ge162": "H166 1.52, H164 1.52, H165 1.52, H163 1.52", "H166": "Ge162 1.52"}, "loewdin_charges_e": {"Ge11": -0.07, "H159": -0.03, "Ge161": 0.28, "Ge162": 0.36, "H166": -0.04, "mean of all atoms": 0.04}, "gap_eV": {"r²SCAN+rVV10": 1.98, "HSE06-D3(BJ)": 2.44}, "dipole_e_Å": 0.23}, {"state": "the surface after the step", "is": "a minimum", "lengths_Å": {"Ge161–Ge11": 2.41, "Ge161–H159": 1.53, "Ge11–H159": 3.26}, "stiff_vibrations_per_cm": [2120, 2137, 2138, 2153], "bonded_neighbours_Å": {"Ge11": "Si23 2.40, Si27 2.40, Si12 2.45, Ge161 2.41", "H159": "Ge161 1.53", "Ge161": "H159 1.53, H167 1.53, H168 1.53, Ge11 2.41"}, "loewdin_charges_e": {"Ge11": -0.07, "H159": -0.03, "Ge161": 0.28, "mean of all atoms": 0.04}, "gap_eV": {"r²SCAN+rVV10": 1.98, "HSE06-D3(BJ)": 2.44}, "band_edges_from_the_vacuum_eV": {"r²SCAN+rVV10": {"highest_filled": -5.36, "lowest_empty": -3.38}, "HSE06-D3(BJ)": {"highest_filled": -5.61, "lowest_empty": -3.18}}, "dipole_e_Å": 0.22}, {"state": "the leaving gas", "is": "a molecule of GeH₄", "lengths_Å": {"H166–Ge162": 1.52}, "stiff_vibrations_per_cm": [2164, 2174, 2175, 2177], "bonded_neighbours_Å": {"Ge162": "H163 1.52, H166 1.52, H165 1.52, H164 1.52", "H166": "Ge162 1.52"}, "loewdin_charges_e": {"Ge162": 0.39, "H166": -0.04, "mean of all atoms": 0.04}, "homo_lumo_gap_eV": {"r²SCAN+rVV10": 8.5, "HSE06-D3(BJ)": 8.67}}]}, "structures": {"about": "Positions in Å of the reacting groups and the atoms that hold them, with the vacuum along +z. The slab is periodic in its plane, so two bonded atoms may be printed a cell apart. The minima and saddles are r²SCAN+rVV10's.", "the path's start": "Ge11 8.41 7.69 15.03; Si12 10.85 7.69 14.99; Si23 7.80 5.75 13.78; Si27 7.79 9.63 13.77; H159 7.86 7.70 16.46; Ge161 5.80 5.10 17.75; Ge162 5.79 2.69 17.86; H163 5.79 2.10 16.45; H164 7.03 2.19 18.59; H165 4.55 2.19 18.59; H166 4.56 5.68 18.42; H167 7.04 5.66 18.43; H168 5.81 5.57 16.29", "saddle 1": "Ge11 8.41 7.69 15.02; Si12 10.85 7.69 14.99; Si23 7.79 5.75 13.77; Si27 7.79 9.63 13.76; H159 7.86 7.70 16.46; Ge161 6.13 5.94 18.22; Ge162 5.53 3.39 18.72; H163 6.14 2.54 17.61; H164 6.11 2.99 20.07; H165 4.01 3.19 18.73; H166 5.17 5.43 19.35; H167 7.36 5.02 18.48; H168 5.49 5.23 16.98", "saddle 2": "Ge11 8.41 7.68 15.01; Si12 10.86 7.69 14.99; Si23 7.79 5.73 13.75; Si27 7.79 9.63 13.76; H159 8.22 8.63 16.81; Ge161 7.37 7.50 17.55; Ge162 5.79 2.37 17.87; H163 5.76 2.02 16.39; H164 7.04 1.78 18.50; H165 4.55 1.79 18.54; H166 5.79 3.88 18.04; H167 8.29 6.27 17.23; H168 6.26 7.30 16.47", "the path's end": "Ge11 8.40 7.68 15.04; Si12 10.85 7.69 14.98; Si23 7.80 5.75 13.76; Si27 7.80 9.63 13.76; H159 8.03 8.96 18.02; Ge161 7.58 7.68 17.31; Ge162 5.78 2.35 17.85; H163 5.76 2.03 16.36; H164 7.03 1.76 18.48; H165 4.54 1.76 18.50; H166 5.78 3.86 18.04; H167 8.13 6.48 18.06; H168 6.05 7.62 17.32"}, "run_times": ["relaxations with the learned potential PET-MAD and D3(BJ) (160 atoms): 20 s on 8 vCPUs (Intel Xeon).", "search for the step's paths with the learned potential PET-MAD and D3(BJ) (168 atoms): 3,102 s on 16 vCPUs (Intel Xeon).", "r²SCAN+rVV10 relaxation in our DFT code, with the learned potential PET-MAD choosing the steps, 5 runs (160 to 168 atoms): 52 to 87 s each on 16 vCPUs (AMD EPYC).", "r²SCAN+rVV10 single point in our DFT code, with a search for lower electronic states, 11 runs (160 to 168 atoms): 114 to 180 s each on 16 vCPUs (AMD EPYC).", "r²SCAN+rVV10 relaxation of a molecule in our DFT code, with the learned potential PET-MAD choosing the steps, 2 runs (5 to 8 atoms): 21 to 25 s each on 8 vCPUs (AMD EPYC).", "r²SCAN+rVV10 single point of a molecule in our DFT code, with a search for lower electronic states, 2 runs (5 to 8 atoms): 20 to 25 s each on 8 vCPUs (AMD EPYC).", "r²SCAN+rVV10 search for saddles and their ends in our DFT code, with the learned potential PET-MAD choosing the steps (168 atoms): 2,457 s on 16 vCPUs (AMD EPYC).", "rev-vdW-DF2 single point of a molecule in our DFT code, with a search for lower electronic states, 2 runs (5 to 8 atoms): 13 to 14 s each on 8 vCPUs (AMD EPYC).", "RPBE single point of a molecule in our DFT code, with a search for lower electronic states, 2 runs (5 to 8 atoms): 6 to 9 s each on 8 vCPUs (AMD EPYC).", "HSE06-D3(BJ) single point of a molecule in our DFT code, with a search for lower electronic states, 2 runs (5 to 8 atoms): 18 s each on 8 vCPUs (AMD EPYC, Intel Xeon).", "ωB97M-V single point of a molecule in our DFT code, with a search for lower electronic states, 2 runs (5 to 8 atoms): 39 to 53 s each on 8 vCPUs (AMD EPYC, Intel Xeon).", "rev-vdW-DF2 single point in our DFT code, with a search for lower electronic states (160 atoms): 94 s on 16 vCPUs (AMD EPYC).", "RPBE single point in our DFT code, with a search for lower electronic states (160 atoms): 91 s on 16 vCPUs (AMD EPYC).", "HSE06-D3(BJ) single point in our DFT code, with a search for lower electronic states (160 atoms): 21 s on one H200.", "ωB97M-V single point in our DFT code, with a search for lower electronic states (160 atoms): 73 s on one H200.", "rev-vdW-DF2 single points on 5 structures in our DFT code, with a search for lower electronic states (168 atoms): 464 s on 16 vCPUs (AMD EPYC).", "RPBE single points on 5 structures in our DFT code, with a search for lower electronic states (168 atoms): 413 s on 16 vCPUs (AMD EPYC).", "HSE06-D3(BJ) single points on 5 structures in our DFT code, with a search for lower electronic states (168 atoms): 134 s on one H200.", "ωB97M-V single points on 5 structures in our DFT code, with a search for lower electronic states (168 atoms): 381 s on one H200.", "r²SCAN+rVV10 force constants by finite differences in our DFT code, 6 runs (160 to 168 atoms): 641 to 1,447 s each on 16 vCPUs (AMD EPYC).", "r²SCAN+rVV10 force constants by finite differences in our DFT code, 2 runs (5 to 8 atoms): 70 to 106 s each on 8 vCPUs (AMD EPYC).", "single points of a molecule or a capped cluster in HSE06-D3(BJ), ωB97M-V, r²SCAN+rVV10, in a triple-zeta basis, in our DFT code, 8 runs (5 to 22 atoms): 5 to 31 s each on 8 vCPUs (AMD EPYC, Intel Xeon).", "CCSD(T) of a molecule or a capped cluster in a triple-zeta basis, with MP2 in a quadruple-zeta one, in our DFT code, 3 runs (5 to 14 atoms): 10 to 48 s each on 8 vCPUs (AMD EPYC).", "CCSD(T) of a molecule or a capped cluster in a triple-zeta basis, with MP2 in a quadruple-zeta one, in our DFT code, 5 runs (17 to 22 atoms): 37 to 171 s each on 16 vCPUs (AMD EPYC)."]}